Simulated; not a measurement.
{"formula": "Y2ScCu4Si4", "space_group": "Immm", "property": "orbital make-up of the electronic states", "method": {"name": "r²SCAN, with Löwdin's projections of the states", "program": "our DFT code", "known_error": "In our tests on 61 crystals, our DFT code and VASP agreed within 0.05 eV on a centre and 1 point on a share nine times in ten, but another choice of orbitals often changes a share by 10 to 60% of itself, and typically moves a centre by 0.1 eV, or by 0.3 for an early metal's d and 0.7 for a metal's p."}, "notes": ["Our DFT code projects the states on free atoms' orbitals, made orthogonal by Löwdin's method, and our own script averages over energy, so counts and shares are approximate.", "A shell's centre is the mean energy of the middle 80% of its filled states, over all its element's atoms, and its marks are the means around their 10% and 90% points. Its count includes its share of the bonds, so a formally empty shell has one too.", "Energies are from the Fermi level, and states are counted down to −12 eV, or −17 for Y 4d, Sc 3d and Si 3p. A shell may have gaps between its marks, so its centre is a mean and needn't be a level. Weight in a distant band can pull a mark far out, and the centre too.", "Densities of states are of both spins, and are converged to about 5%, except beside narrow peaks and in dips. Those at the Fermi level are averaged over about 0.1 eV, so beside a steep edge they take in its tail.", "The rest of the states lies in shells that aren't named, such as most elements' outer s, or in no orbital, as between the atoms. Most metals' empty p shells aren't projected on, so their neighbours' counts and shares take in part of that weight.", "The d shells of Y and Sc are wide enough to take in part of the neighbours' states, so their weight in the filled states and at the Fermi level can be too high."], "values": {"filled_shells": {"Y 4d": {"electrons_per_atom": 2.4, "centre_eV": -2.93, "lower_mark_eV": -7.8, "upper_mark_eV": -0.6}, "Sc 3d": {"electrons_per_atom": 1.9, "centre_eV": -1.92, "lower_mark_eV": -5.9, "upper_mark_eV": -0.3}, "Cu 3d": {"electrons_per_atom": 9.7, "centre_eV": -3.55, "lower_mark_eV": -4.5, "upper_mark_eV": -2.3}, "Si 3p": {"electrons_per_atom": 3.3, "centre_eV": -3.03, "lower_mark_eV": -5.8, "upper_mark_eV": -0.9}}, "states_at_the_fermi_level_per_eV_per_atom": 0.19, "mean_states_per_eV_per_atom_in_ranges_from_the_fermi_level": {"−1.5 to 0 eV": 0.51, "−0.3 to 0 eV": 0.25, "0 to 0.3 eV": 0.16, "0 to 1.5 eV": 0.29}, "shares_at_the_fermi_level_percent": {"Si 3p": 30, "Y 4d": 24, "Sc 3d": 22, "Cu 3d": 14, "the rest": 10}, "states_at_the_fermi_level_per_eV_per_atom_of_its_element": {"Y 4d": 0.26, "Sc 3d": 0.47, "Cu 3d": 0.077, "Si 3p": 0.16}}, "structure": {"cell": {"a": 4.107, "b": 6.403, "c": 13.527}, "sites": [["Y", "4i", 0, 0, 0.37], ["Sc", "2b", 0, 0.5, 0.5], ["Cu", "8l", 0, 0.1903, 0.1686], ["Si", "4g", 0, 0.3084, 0], ["Si", "4j", 0.5, 0, 0.2128]], "relaxed_in": "r²SCAN", "starting_structure": "a calculated one from the Open Quantum Materials Database"}, "ground_state": {"method": "r²SCAN", "program": "our DFT code", "energy_above_hull_meV_per_atom": 34, "magnetic_order": "none"}, "notes_on_the_results": {"notes": ["Within 1.5 eV of the Fermi level the density of states, per eV and atom and averaged over about 0.1 eV, is highest (0.84) at −1.40 eV. Within 1.5 eV of the Fermi level it is lowest (0.15) at +0.20 eV."]}, "run_times": {"this_property": ["Our DFT code, r²SCAN single point with density of states (11 atoms, 9×9×9 k-mesh, 17×17×17 k-mesh for the density of states): 54 s on 16 vCPUs (AMD EPYC)."]}}